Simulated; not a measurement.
{"formula": "La3Pt3Zn", "space_group": "Cmcm", "property": "orbital make-up of the electronic states", "method": {"name": "r²SCAN, with Löwdin's projections of the states", "program": "our DFT code", "known_error": "In our tests on 61 crystals, our DFT code and VASP agreed within 0.05 eV on a centre and 1 point on a share nine times in ten, but another choice of orbitals often changes a share by 10 to 60% of itself, and typically moves a centre by 0.1 eV, or by 0.3 for an early metal's d and 0.7 for a metal's p."}, "notes": ["Our DFT code projects the states on free atoms' orbitals, made orthogonal by Löwdin's method, and our own script averages over energy, so counts and shares are approximate.", "A shell's centre is the mean energy of the middle 80% of its filled states, over all its element's atoms, and its marks are the means around their 10% and 90% points. Its count includes its share of the bonds, so a formally empty shell has one too.", "In our tests against measurement (in arXiv:1505.05245 and arXiv:2007.11150), r²SCAN put the d states of Zn and Cd 1.6 to 3.2 eV too high.", "Energies are from the Fermi level, and states are counted down to −12 eV, or −17 for La 5d and Zn 3d. A shell may have gaps between its marks, so its centre is a mean and needn't be a level. Weight in a distant band can pull a mark far out, and the centre too.", "Densities of states are of both spins, and are converged to about 5%, except beside narrow peaks and in dips. Those at the Fermi level are averaged over about 0.1 eV, so beside a steep edge they take in its tail.", "The rest of the states lies in shells that aren't named, such as most elements' outer s, or in no orbital, as between the atoms. Most metals' empty p shells aren't projected on, so their neighbours' counts and shares take in part of that weight.", "The d shell of La is wide enough to take in part of the neighbours' states, so its weight in the filled states and at the Fermi level can be too high.", "The f shell of La is empty in the free atom, so its count is mixed in from other states, and its weight in the filled states and at the Fermi level depends much on the projection.", "These states are calculated without spin–orbit coupling, which would split Pt 5d."], "structure": {"cell": {"a": 4.271, "b": 10.832, "c": 14.384}, "sites": [["La", "4c", 0, 0.0268, 0.25], ["La", "8f", 0, 0.2959, 0.1059], ["Pt", "4c", 0, 0.7521, 0.25], ["Pt", "8f", 0, 0.4202, 0.5881], ["Zn", "4a", 0, 0, 0]], "relaxed_in": "r²SCAN", "starting_structure": "a guess, made by putting other elements into another crystal's structure, and relaxing or resizing it with learned potentials"}, "values": {"filled_shells": {"La 5d": {"electrons_per_atom": 2.2, "centre_eV": -2.59, "lower_mark_eV": -5.0, "upper_mark_eV": -0.3}, "La 4f": {"electrons_per_atom": 0.2, "centre_eV": -2.47, "lower_mark_eV": -4.3, "upper_mark_eV": -0.2}, "Pt 5d": {"electrons_per_atom": 9.0, "centre_eV": -3.5, "lower_mark_eV": -4.5, "upper_mark_eV": -2.4}, "Zn 3d": {"electrons_per_atom": 10.0, "centre_eV": -7.44, "lower_mark_eV": -7.6, "upper_mark_eV": -7.1}}, "states_at_the_fermi_level_per_eV_per_atom": 0.7, "mean_states_per_eV_per_atom_in_ranges_from_the_fermi_level": {"−1.5 to 0 eV": 0.51, "−0.3 to 0 eV": 0.65, "0 to 0.3 eV": 0.75, "0 to 1.5 eV": 0.95}, "shares_at_the_fermi_level_percent": {"La 5d": 54, "Pt 5d": 11, "La 4f": 6, "the rest": 29}, "states_at_the_fermi_level_per_eV_per_atom_of_its_element": {"La 5d": 0.88, "La 4f": 0.1, "Pt 5d": 0.17, "Zn 3d": 0.009}}, "ground_state": {"method": "r²SCAN", "program": "our DFT code", "energy_above_hull_meV_per_atom": 61, "magnetic_order": "none"}, "notes_on_the_results": {"notes": ["Within 1.5 eV of the Fermi level the density of states, per eV and atom and averaged over about 0.1 eV, is highest (1.30) at +1.45 eV. Within 1.5 eV of the Fermi level it is lowest (0.36) at −0.90 eV."]}, "run_times": {"this_property": ["Our DFT code, r²SCAN single point with density of states (14 atoms, 243 k-points, 1,445-point k-mesh for the density of states): 2.5 min on 16 vCPUs (Intel Xeon)."]}}